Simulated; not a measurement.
{"formula": "GeTeCl", "space_group": "P-1", "property": "Bader charges", "method": {"name": "r²SCAN+rVV10, with Bader's analysis of the density", "program": "our DFT code", "known_error": "In our tests on over 100 crystals, our DFT code's and VASP's mean charges of an element differed by 0.01 e in the median, and by about 0.3 e at most, in perchlorates, where our DFT code's match a calculation with all the electrons."}, "notes": ["A Bader charge is not an oxidation state: in a salt it's usually smaller, and in an alloy it also counts how the atoms share the space.", "Our own script averages the atoms' charges, and gives any maximum of the density on a bond between two like atoms of a non-metal or metalloid to those atoms.", "The values leave out spin–orbit coupling."], "caution": "The crystal's structure or ground state is in some doubt; see the notes after the results.", "structure": {"cell": {"a": 5.351, "b": 5.762, "c": 6.438, "alpha": 103.23, "beta": 108.73, "gamma": 104.73}, "sites": [["Ge", "2i", 0.1039, 0.0308, 0.3261], ["Te", "2i", 0.4085, 0.1976, 0.0612], ["Cl", "2i", 0.1994, 0.6642, 0.3085]], "relaxed_in": "r²SCAN+rVV10", "starting_structure": "a calculated one from the Alexandria database"}, "values": {"mean_charges_e": {"Ge": 0.69, "Te": -0.06, "Cl": -0.63}, "mean_basin_volumes_Å3": {"Ge": 21.6, "Te": 34.7, "Cl": 29.2}}, "ground_state": {"method": "r²SCAN+rVV10", "program": "our DFT code", "energy_above_hull_meV_per_atom": 60, "magnetic_order": "none"}, "notes_on_the_results": {"notes": ["The remaining notes are on the crystal's structure and ground state.", "In r²SCAN+rVV10, a gap as narrow as this crystal's is often half the real one, or less."]}, "run_times": {"this_property": ["Our DFT code, r²SCAN+rVV10 single point with Bader charges (6 atoms, 245 k-points): 17 s on 16 vCPUs (Intel Xeon)."]}}